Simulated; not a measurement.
{"formula": "Ti4CuGa5", "space_group": "P4/m", "property": "plasma frequency and Fermi velocity", "method": {"name": "r²SCAN", "program": "The DFT code and BoltzTraP2 26.3.1", "known_error": "In our tests on 28 metals, its plasma frequencies missed the measured ones by 13% in the median and were mostly too high, most of all in the magnets Fe and FeSn, at 1.7 and 2.6 times the measured."}, "notes": ["BoltzTraP2 interpolated the bands from 518 irreducible k-points. The sums over the Fermi surface are at 300 K, without spin–orbit coupling. The plasma frequency is Drude's, unscreened. All electrons are taken to have one mean free path λ, which isn't calculated. Correlations that make electrons heavier are left out."], "structure": {"cell": {"a": 6.222, "c": 3.893}, "sites": [["Ti", "4j", 0.1964, 0.3845, 0], ["Cu", "1a", 0, 0, 0], ["Ga", "1d", 0.5, 0.5, 0.5], ["Ga", "4k", 0.0975, 0.7016, 0.5]], "relaxed_in": "r²SCAN", "starting_structure": "a calculated one, made by putting other elements into a structure from the Materials Project or the Crystallography Open Database and relaxing it with the learned potential PET-OMat"}, "values": {"plasma_frequency_eV": 3.06, "rms_fermi_velocity_1e5_m_per_s": 2.98, "resistivity_times_mean_free_path_1e-16_ohm_m2": 16.8, "lowest_plasma_frequency_eV": 2.94, "highest_plasma_frequency_eV": 3.11, "resistivity_times_mean_free_path_along_best_axis_1e-16_ohm_m2": 15.4, "resistivity_times_mean_free_path_along_worst_axis_1e-16_ohm_m2": 17.6}, "ground_state": {"method": "r²SCAN", "program": "dft", "energy_above_hull_meV_per_atom": 25, "magnetic_order": "none"}, "notes_on_the_results": {"notes": ["The plasma frequency is 3.11 eV in the ab plane and 2.94 along c, with a root mean square of 3.06. On their own k-mesh, these sums have 0.61 states per eV and atom at the Fermi level.", "The resistivity times λ is 17.6 × 10⁻¹⁶ Ω m² in the ab plane and 15.4 along c, with a harmonic mean of 16.8."]}, "run_times": {"this_property": ["r²SCAN single point with band energies (10 atoms, 300 k-points, bands at 80 k-points): 16 s on 4 vCPUs (AMD EPYC).", "r²SCAN single point with band energies, 4 runs (10 atoms, 300 k-points): from 10 s (bands at 204 k-points) to 14 s (bands at 518 k-points) on 16 vCPUs (AMD EPYC), summing to 49 s.", "BoltzTraP2, band interpolation and Boltzmann transport, 3 runs (10 atoms, 6 bands): from 3 s (80 irreducible k-points) to 4 s (518 irreducible k-points) on 4 vCPUs (AMD EPYC), summing to 11 s.", "Together these used 15 vCPU-minutes."]}}